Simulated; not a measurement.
{"formula": "NH4MnAs3S6", "space_group": "R3", "property": "orbital make-up of the electronic states", "method": {"name": "r²SCAN, with Löwdin's projections of the states", "program": "our DFT code", "known_error": "In our tests on 61 crystals, our DFT code and VASP agreed within 0.05 eV on a centre and 1 point on a share nine times in ten, but another choice of orbitals often changes a share by 10 to 60% of itself, and typically moves a centre by 0.1 eV, or by 0.3 for an early metal's d and 0.7 for a metal's p."}, "notes": ["Our DFT code projects the states on free atoms' orbitals, made orthogonal by Löwdin's method, and our own script averages over energy, so counts and shares are approximate.", "A shell's centre is the mean energy of the middle 80% of its filled states, over all its element's atoms, and its marks are the means around their 10% and 90% points. Its count includes its share of the bonds, so a formally empty shell has one too.", "What a shell has below the lowest energy that is counted, as in the 2s bands of N, O and F, is left out, so its count can be short.", "Energies are from the valence-band top, and states are counted down to −12 eV, or −17 for As 4s. A shell may have gaps between its marks, so its centre is a mean and needn't be a level. Weight in a distant band can pull a mark far out, and the centre too.", "The shares of the highest filled and the lowest empty state are means over any states that are degenerate with them. Those within 0.3 eV can differ, since a flatter band nearby can outweigh that state.", "The rest of the states lies in shells that aren't named, such as most elements' outer s, or in no orbital, as between the atoms. Most metals' empty p shells aren't projected on, so their neighbours' counts and shares take in part of that weight.", "The remaining notes are on the crystal's structure and ground state.", "r²SCAN can choose the wrong magnetic order, or give one to a crystal that really has none."], "caution": "The crystal's structure or ground state is in some doubt; see the notes after the results.", "structure": {"cell": {"a": 9.262, "c": 11.117}, "sites": [["N", "3a", 0, 0, 0], ["H", "3a", 0, 0, 0.0922], ["H", "9b", 0.0488, 0.1214, 0.9707], ["Mn", "3a", 0, 0, 0.3807], ["As", "9b", 0.15, 0.4415, 0.3285], ["S", "9b", 0.0454, 0.8108, 0.5488], ["S", "9b", 0.1305, 0.4156, 0.9282]], "relaxed_in": "r²SCAN", "starting_structure": "a measured one from the Crystallography Open Database"}, "values": {"filled_shells": {"N 2p": {"electrons_per_atom": 4.2, "centre_eV": -9.36, "lower_mark_eV": -9.6, "upper_mark_eV": -9.1}, "H 1s": {"electrons_per_atom": 0.5, "centre_eV": -9.37, "lower_mark_eV": -9.6, "upper_mark_eV": -7.8}, "Mn 3d": {"electrons_per_atom": 5.3, "centre_eV": -2.49, "lower_mark_eV": -3.8, "upper_mark_eV": -0.5}, "As 4s": {"electrons_per_atom": 1.8, "centre_eV": -10.56, "lower_mark_eV": -15.3, "upper_mark_eV": -2.5}, "As 4p": {"electrons_per_atom": 2.4, "centre_eV": -3.79, "lower_mark_eV": -5.7, "upper_mark_eV": -1.3}, "S 3p": {"electrons_per_atom": 4.5, "centre_eV": -2.71, "lower_mark_eV": -5.5, "upper_mark_eV": -0.7}}, "shares_within_0.3_eV_of_the_valence_band_top_percent": {"S 3p": 64, "Mn 3d": 27, "As 4p": 4, "As 4s": 2, "the rest": 3}, "shares_within_0.3_eV_of_the_conduction_band_bottom_percent": {"As 4p": 40, "S 3p": 27, "Mn 3d": 16, "As 4s": 3, "H 1s": 1, "the rest": 13}, "shares_of_the_highest_filled_state_percent": {"S 3p": 65, "Mn 3d": 27, "As 4p": 3, "As 4s": 2, "the rest": 3}, "shares_of_the_lowest_empty_state_percent": {"As 4p": 44, "S 3p": 28, "Mn 3d": 12, "As 4s": 3, "H 1s": 1, "the rest": 12}}, "ground_state": {"method": "r²SCAN", "program": "our DFT code", "energy_above_hull_meV_per_atom": 0, "magnetic_order": "antiferromagnetic"}, "notes_on_the_results": {"notes": ["The remaining notes are on the crystal's structure and ground state.", "Without a U, the gap in r²SCAN of a compound with moments on an open d shell can be several times too narrow."]}, "run_times": {"this_property": ["Our DFT code, r²SCAN single point with density of states (30 atoms, 36 k-points, 324-point k-mesh for the density of states, spin-polarised): 2.7 min on 16 vCPUs (AMD EPYC)."]}}